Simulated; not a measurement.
{"formula": "C10H11BrN4", "space_group": "P-1", "property": "electric field gradients and quadrupole couplings", "method": {"name": "r²SCAN+rVV10", "program": "dft", "known_error": "In our tests on 74 crystals, 83 quadrupole couplings of various elements lay typically 10% from the measured ones, and within 25% four times in five, though small ones can be far off."}, "notes": ["The gradients are for atoms at rest. Vzz is the tensor's principal value of largest size. A coupling is the size of eQVzz/h, for the isotope's tabulated quadrupole moment Q (Stone, IAEA, INDC(NDS)-0833, 2021). A site's number counts its element's sites in the structure's order.", "Our tests had no ²H, and no ¹⁴N in a molecule. Where water or a CH₃, NH₃ or NH₄ group turns, a measured coupling is an average, and can be far smaller.", "The remaining notes are on the crystal's structure and ground state.", "In a crystal of molecules, the gap in r²SCAN+rVV10 was typically 35 to 45% narrower than by G₀W₀ in our tests."], "caution": "Some of these results are doubtful; see the notes after them.", "values": {"sites": {"C1": {"Vzz_1e21_V_per_m2": 5.14, "asymmetry": 0.26}, "C2": {"Vzz_1e21_V_per_m2": 3.84, "asymmetry": 0.04}, "C3": {"Vzz_1e21_V_per_m2": -0.81, "asymmetry": 0.65}, "C4": {"Vzz_1e21_V_per_m2": 2.91, "asymmetry": 0.12}, "C5": {"Vzz_1e21_V_per_m2": 3.69, "asymmetry": 0.28}, "C6": {"Vzz_1e21_V_per_m2": -2.59, "asymmetry": 0.1}, "C7": {"Vzz_1e21_V_per_m2": 2.88, "asymmetry": 0.13}, "C8": {"Vzz_1e21_V_per_m2": 2.5, "asymmetry": 0.55}, "C9": {"Vzz_1e21_V_per_m2": 3.08, "asymmetry": 0.56}, "C10": {"Vzz_1e21_V_per_m2": -1.39, "asymmetry": 0.53}, "H1": {"Vzz_1e21_V_per_m2": 2.87, "asymmetry": 0.03, "isotope": "2H", "quadrupole_coupling_size_MHz": 0.198, "highest_NQR_line_MHz": 0.15}, "H2": {"Vzz_1e21_V_per_m2": 2.9, "asymmetry": 0.05, "isotope": "2H", "quadrupole_coupling_size_MHz": 0.2, "highest_NQR_line_MHz": 0.153}, "H3": {"Vzz_1e21_V_per_m2": 2.7, "asymmetry": 0.04, "isotope": "2H", "quadrupole_coupling_size_MHz": 0.187, "highest_NQR_line_MHz": 0.142}, "H4": {"Vzz_1e21_V_per_m2": 2.58, "asymmetry": 0.05, "isotope": "2H", "quadrupole_coupling_size_MHz": 0.178, "highest_NQR_line_MHz": 0.136}, "H5": {"Vzz_1e21_V_per_m2": 2.73, "asymmetry": 0.03, "isotope": "2H", "quadrupole_coupling_size_MHz": 0.189, "highest_NQR_line_MHz": 0.143}, "H6": {"Vzz_1e21_V_per_m2": 2.66, "asymmetry": 0.07, "isotope": "2H", "quadrupole_coupling_size_MHz": 0.184, "highest_NQR_line_MHz": 0.141}, "H7": {"Vzz_1e21_V_per_m2": 2.76, "asymmetry": 0.07, "isotope": "2H", "quadrupole_coupling_size_MHz": 0.191, "highest_NQR_line_MHz": 0.146}, "H8": {"Vzz_1e21_V_per_m2": 2.79, "asymmetry": 0.06, "isotope": "2H", "quadrupole_coupling_size_MHz": 0.193, "highest_NQR_line_MHz": 0.147}, "H9": {"Vzz_1e21_V_per_m2": 2.74, "asymmetry": 0.03, "isotope": "2H", "quadrupole_coupling_size_MHz": 0.189, "highest_NQR_line_MHz": 0.144}, "H10": {"Vzz_1e21_V_per_m2": 2.87, "asymmetry": 0.05, "isotope": "2H", "quadrupole_coupling_size_MHz": 0.198, "highest_NQR_line_MHz": 0.151}, "H11": {"Vzz_1e21_V_per_m2": 2.68, "asymmetry": 0.06, "isotope": "2H", "quadrupole_coupling_size_MHz": 0.185, "highest_NQR_line_MHz": 0.142}, "N1": {"Vzz_1e21_V_per_m2": -9.05, "asymmetry": 0.26, "isotope": "14N", "quadrupole_coupling_size_MHz": 4.47, "highest_NQR_line_MHz": 3.64}, "N2": {"Vzz_1e21_V_per_m2": -8.24, "asymmetry": 0.92, "isotope": "14N", "quadrupole_coupling_size_MHz": 4.07, "highest_NQR_line_MHz": 3.99}, "N3": {"Vzz_1e21_V_per_m2": -9.56, "asymmetry": 0.24, "isotope": "14N", "quadrupole_coupling_size_MHz": 4.72, "highest_NQR_line_MHz": 3.83}, "N4": {"Vzz_1e21_V_per_m2": -4.8, "asymmetry": 0.66, "isotope": "14N", "quadrupole_coupling_size_MHz": 2.37, "highest_NQR_line_MHz": 2.17}, "Br": {"Vzz_1e21_V_per_m2": 67.9, "asymmetry": 0.04, "Vzz_axis": "towards a neighbouring C", "isotope": "79Br", "quadrupole_coupling_size_MHz": 507, "highest_NQR_line_MHz": 253}}}, "structure": {"cell": {"a": 5.583, "b": 9.477, "c": 10.036, "alpha": 85.72, "beta": 85.36, "gamma": 84.38}, "sites": [["C", "2i", 0.0143, 0.3719, 0.3049], ["C", "2i", 0.1608, 0.0497, 0.7358], ["C", "2i", 0.1589, 0.5538, 0.7906], ["C", "2i", 0.1743, 0.9535, 0.8464], ["C", "2i", 0.2883, 0.4176, 0.7391], ["C", "2i", 0.3613, 0.2646, 0.9496], ["C", "2i", 0.3676, 0.0692, 0.6527], ["C", "2i", 0.3987, 0.8839, 0.8739], ["C", "2i", 0.419, 0.0089, 0.3146], ["C", "2i", 0.4283, 0.7887, 0.9936], ["H", "2i", -0.0085, 0.1105, 0.7162], ["H", "2i", 0.015, 0.9346, 0.9113], ["H", "2i", 0.0505, 0.5275, 0.8836], ["H", "2i", 0.1118, 0.2769, 0.2656], ["H", "2i", 0.1384, 0.4428, 0.3357], ["H", "2i", 0.1569, 0.3477, 0.7138], ["H", "2i", 0.1724, 0.2519, 0.9742], ["H", "2i", 0.2549, -0.0001, 0.3794], ["H", "2i", 0.2899, 0.6247, 0.8145], ["H", "2i", 0.3647, 0.1429, 0.5648], ["H", "2i", 0.409, 0.4393, 0.6505], ["N", "2i", 0.2392, 0.7403, 0.0724], ["N", "2i", 0.3214, 0.6614, 0.174], ["N", "2i", 0.4001, 0.0976, 0.2059], ["N", "2i", 0.4363, 0.3412, 0.8386], ["Br", "2i", 0.1573, 0.6966, 0.5253]], "relaxed_in": "r²SCAN+rVV10", "starting_structure": "a measured one from the Crystallography Open Database"}, "ground_state": {"method": "r²SCAN+rVV10", "program": "dft", "energy_above_hull_meV_per_atom": 274, "magnetic_order": "none"}, "notes_on_the_results": {"notes": ["By Löwdin's projections, Br's p orbital along the axis of Vzz holds 1.26 electrons, and the two across it 1.97 each on average. These counts move charge from anions to cations, so they compare only between sites with like neighbours, and to about 0.03 electron. In our tests such counts followed large changes of a gradient, but not always those of about 10%.", "Where the asymmetry is near 1, Vzz's sign and axis say little."]}, "run_times": {"this_property": ["r²SCAN+rVV10 single point with electric field gradients (52 atoms, 80 k-points): 20 s on 16 vCPUs (AMD EPYC).", "r²SCAN+rVV10 single point (52 atoms, 80 k-points): 40 s on 16 vCPUs (AMD EPYC).", "Together these used 16 vCPU-minutes."]}}